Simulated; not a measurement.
{"formula": "C6H5AsN2S2", "space_group": "P-1", "property": "orbital make-up of the electronic states", "method": {"name": "r²SCAN+rVV10, with Löwdin's projections of the states", "program": "our DFT code", "known_error": "In our tests on 61 crystals, our DFT code and VASP agreed within 0.05 eV on a centre and 1 point on a share nine times in ten, but another choice of orbitals often changes a share by 10 to 60% of itself, and typically moves a centre by 0.1 eV, or by 0.3 for an early metal's d and 0.7 for a metal's p."}, "notes": ["Our DFT code projects the states on free atoms' orbitals, made orthogonal by Löwdin's method, and our own script averages over energy, so counts and shares are approximate.", "A shell's centre is the mean energy of the middle 80% of its filled states, over all its element's atoms, and its marks are the means around their 10% and 90% points. Its count includes its share of the bonds, so a formally empty shell has one too.", "Energies are from the valence-band top, and states are counted down to −12 eV, or −17 for As 4s. A shell may have gaps between its marks, so its centre is a mean and needn't be a level. Weight in a distant band can pull a mark far out, and the centre too.", "The shares of the highest filled and the lowest empty state are means over any states that are degenerate with them. Those within 0.3 eV can differ, since a flatter band nearby can outweigh that state.", "The rest of the states lies in shells that aren't named, such as most elements' outer s, or in no orbital, as between the atoms."], "caution": "Some of these results are doubtful; see the notes after them.", "structure": {"cell": {"a": 5.029, "b": 8.313, "c": 9.779, "alpha": 101.22, "beta": 92.08, "gamma": 94.59}, "sites": [["C", "2i", 0.0796, 0.4898, 0.1758], ["C", "2i", 0.0835, 0.7298, 0.3603], ["C", "2i", 0.1313, 0.3448, 0.5822], ["C", "2i", 0.1357, 0.5844, 0.7669], ["C", "2i", 0.1877, 0.6478, 0.2385], ["C", "2i", 0.2418, 0.5014, 0.6466], ["H", "2i", 0.1614, 0.4241, 0.0818], ["H", "2i", 0.1713, 0.8512, 0.4114], ["H", "2i", 0.2112, 0.2807, 0.4872], ["H", "2i", 0.2192, 0.707, 0.816], ["H", "2i", 0.4091, 0.5608, 0.603], ["As", "2i", 0.4696, 0.7472, 0.1397], ["N", "2i", 0.255, 0.8872, 0.0658], ["N", "2i", 0.4335, 0.1088, 0.2831], ["S", "2i", 0.2369, 0.0628, 0.1513], ["S", "2i", 0.3627, 0.0299, 0.6859]], "relaxed_in": "r²SCAN+rVV10", "starting_structure": "a measured one from the Crystallography Open Database"}, "values": {"filled_shells": {"C 2p": {"electrons_per_atom": 2.9, "centre_eV": -4.95, "lower_mark_eV": -9.8, "upper_mark_eV": -1.5}, "H 1s": {"electrons_per_atom": 0.7, "centre_eV": -6.16, "lower_mark_eV": -10.2, "upper_mark_eV": -3.4}, "As 4s": {"electrons_per_atom": 1.6, "centre_eV": -9.59, "lower_mark_eV": -14.9, "upper_mark_eV": -2.8}, "As 4p": {"electrons_per_atom": 2.5, "centre_eV": -3.54, "lower_mark_eV": -8.3, "upper_mark_eV": -1.4}, "N 2p": {"electrons_per_atom": 3.7, "centre_eV": -4.1, "lower_mark_eV": -8.7, "upper_mark_eV": -1.3}, "S 3p": {"electrons_per_atom": 3.4, "centre_eV": -4.2, "lower_mark_eV": -8.3, "upper_mark_eV": -0.9}}, "shares_within_0.3_eV_of_the_valence_band_top_percent": {"S 3p": 45, "N 2p": 29, "C 2p": 11, "As 4p": 7, "As 4s": 3, "H 1s": 1, "the rest": 5}, "shares_within_0.3_eV_of_the_conduction_band_bottom_percent": {"N 2p": 46, "S 3p": 42, "C 2p": 4, "As 4p": 1, "the rest": 6}, "shares_of_the_highest_filled_state_percent": {"S 3p": 46, "N 2p": 27, "C 2p": 11, "As 4p": 7, "As 4s": 3, "the rest": 5}, "shares_of_the_lowest_empty_state_percent": {"N 2p": 46, "S 3p": 41, "C 2p": 5, "As 4p": 2, "the rest": 6}}, "ground_state": {"method": "r²SCAN+rVV10", "program": "our DFT code", "energy_above_hull_meV_per_atom": 341, "magnetic_order": "none"}, "notes_on_the_results": {"notes": ["What a shell has below the lowest energy that is counted, as in the 2s bands of N, O and F, is left out, so its count can be short. That limit may run through a band here, so the marks and centres of H 1s may depend on it.", "The remaining notes are on the crystal's structure and ground state.", "In our tests on crystals of molecules, so narrow a gap in r²SCAN+rVV10 was typically 25 to 40% narrower than HSE06's, which may itself be too narrow."]}, "run_times": {"this_property": ["Our DFT code, r²SCAN+rVV10 single point with density of states (32 atoms, 45 k-points, 462-point k-mesh for the density of states): 68 s on 16 vCPUs (AMD EPYC)."]}}